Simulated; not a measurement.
{"formula": "HfZrAg3", "space_group": "P4/nmm", "property": "relaxed structure and formation energy", "method": {"name": "r²SCAN", "program": "dft", "known_error": "On alloys and other crystals with few anions or none in our tests, it missed measured formation enthalpies by 0.05 eV per atom and volumes by 1.5% on average. Its competing phases and elements may have used any of our builds. Put on one zero, their energies agreed within 0.13 meV per atom in nine of ten, but about one magnetic run in fifty ended in another state."}, "notes": ["A learned potential took the relaxation's first steps, and DFT finished it. No distortion of lower symmetry was looked for, except any that an order of spins or orbitals brings, so the crystal may be unstable against one.", "The values with spin–orbit coupling rest on a further run, with no atom moved and the spins started along c. All the others leave it out.", "The hull is built from a list of measured and predicted phases of these elements, in the same method. Most of those were relaxed by a learned potential and then loosely by DFT, which in a few left the potential's cell as it was.", "In our tests the cohesive energies of 22 transition metals missed by 0.4 eV per atom on average, and a compound carries its elements' errors in proportion.", "The states at the Fermi level are averaged over about 0.1 eV.", "A label such as Ag1 counts that element's sites, in the structure's order.", "The formation energy is relative to hcp Hf, ω-Zr (lower in r²SCAN than its usual form) and fcc Ag.", "Our list of phases has no other structure of this formula, so none was compared.", "r²SCAN can give a metal moments that are too large, or that the real one lacks, and can choose the wrong order."], "structure": {"origin_choice": 2, "cell": {"a": 3.495, "c": 15.595}, "sites": [["Hf", "2c", 0.25, 0.25, 0.0586], ["Zr", "2c", 0.25, 0.25, 0.6474], ["Ag", "2c", 0.25, 0.25, 0.2519], ["Ag", "2c", 0.25, 0.25, 0.4548], ["Ag", "2c", 0.25, 0.25, 0.8411]], "relaxed_in": "r²SCAN", "before_relaxation": {"source": "a calculated one, made by putting other elements into a structure from the Materials Project or the Crystallography Open Database and relaxing it with the learned potential PET-OMat", "space_group": "P4/nmm", "origin_choice": 2, "cell": {"a": 3.517, "c": 15.674}, "sites": [["Hf", "2c", 0.25, 0.25, 0.0585], ["Zr", "2c", 0.25, 0.25, 0.6477], ["Ag", "2c", 0.25, 0.25, 0.2521], ["Ag", "2c", 0.25, 0.25, 0.454], ["Ag", "2c", 0.25, 0.25, 0.8418]]}}, "values": {"formation_energy_eV_per_atom": -0.075, "energy_above_hull_meV_per_atom": 19, "cohesive_energy_eV_per_atom": 4.21, "band_gap_eV": 0.0, "states_at_fermi_level_per_eV_per_atom": 0.29, "unenhanced_sommerfeld_coefficient_mJ_per_K2_per_mol_of_atoms": 0.68, "density_g_per_cm3": 10.34, "volume_Å3_per_atom": 19.05, "magnetic_order": "antiferromagnetic", "kind_of_order_is_decided_in_this_method": true, "net_moment_μB_per_formula_unit": 0.0, "formation_energy_with_spin_orbit_eV_per_atom": -0.077, "band_gap_with_spin_orbit_eV": 0.0, "states_at_fermi_level_with_spin_orbit_per_eV_per_atom": 0.29, "dimensions_of_bonding": 3, "is_polar": false, "nearest_neighbours_Å": {"Ag–Ag": 2.85, "Hf–Ag": 2.93, "Zr–Ag": 2.93}, "neighbours": {"Hf": "6 Ag (4 at 2.93, 1 at 3.01 and 1 at 3.39 Å) and 8 Hf (4 at 3.07 and 4 at 3.50 Å)", "Zr": "10 Ag at 2.93 to 3.02 Å and 4 Zr at 3.50 Å", "Ag1": "5 Ag (4 at 2.87 and 1 at 3.16 Å), 4 Zr at 2.93 Å and 1 Hf at 3.01 Å", "Ag2": "5 Ag (4 at 2.85 and 1 at 3.16 Å) and 5 Zr (4 at 2.94 and 1 at 3.00 Å)", "Ag3": "4 Ag at 2.87 Å, 5 Hf (4 at 2.93 and 1 at 3.39 Å) and 1 Zr at 3.02 Å"}, "lowest_mixture_of_other_formulas": [{"formula": "HfZrAg2", "space_group": "P4mm", "share_of_atoms": 0.8, "formation_energy_eV_per_atom": -0.117, "structure_is_from": "OQMD"}, {"formula": "Ag", "share_of_atoms": 0.2}], "energy_above_that_mixture_meV_per_atom": 19}, "notes_on_the_results": {"notes": ["Its electrons could fill whole bands, but these overlap the next by at least 1.88 eV."]}, "run_times": {"relaxation_and_ground_state": ["The learned potential PET-MAD, first guess at the structure, which DFT may not use (10 atoms): 8 s on 4 vCPUs (AMD EPYC).", "r²SCAN single point, 6 runs (10 atoms): from 6 s (196 k-points, light settings) to 16 s (196 k-points, spin-polarised, light settings) on 4 vCPUs (AMD EPYC), summing to 70 s.", "r²SCAN single point, 7 runs (spin-polarised): from 10 s (20 atoms, 98 k-points, light settings) to 59 s (10 atoms, 484 k-points) on 16 vCPUs (AMD EPYC), summing to 4.0 min.", "r²SCAN relaxation (10 atoms, 256 k-points, spin-polarised, 6 steps): 18 s on 16 vCPUs (AMD EPYC).", "r²SCAN single point with band energies (20 atoms, 242 k-points, bands at 96 k-points, spin-polarised): 76 s on 16 vCPUs (AMD EPYC).", "r²SCAN single point with density of states (20 atoms, 81 k-points, 648-point k-mesh for the density of states, spin-polarised): 36 s on 16 vCPUs (Intel Xeon).", "r²SCAN+SOC single point with density of states (20 atoms, 81 k-points, 648-point k-mesh for the density of states): 2.6 min on 16 vCPUs (AMD EPYC).", "Together these used 2.4 vCPU-hours."]}}